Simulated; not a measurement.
{"formula": "Cd4TeSe3", "space_group": "Pmm2", "property": "lattice thermal conductivity", "of": {"temperature_K": 600}, "method": {"name": "the phonons' Boltzmann equation with three-phonon, four-phonon and isotope scattering, and wave-like tunnelling between branches, on forces from r²SCAN+rVV10", "program": "The DFT code, phono3py 4.13 and FourPhonon 1.3, with our own scripts for the force constants", "known_error": "In our tests near 300 K, some in PBEsol, crystals that were too anharmonic for this method or had imaginary modes came out at 0.3 to 4 times the measured value."}, "notes": ["Te and Se are ordered here on sites with like surroundings, over which a real sample may mix them at random. The conductivity is the ordered model's. Scattering by disorder is left out, so the disordered alloy's may be several times lower, above all where it mixes unlike masses.", "Wavevectors q are in the reciprocal axes of the conventional cell.", "The values leave out spin–orbit coupling.", "The remaining notes are on the crystal's structure and ground state.", "Without spin–orbit coupling, a narrow gap in r²SCAN+rVV10 of a compound of Sb, Te, Hg or Tl can be too wide as well as too narrow.", "With spin–orbit coupling a gap in r²SCAN+rVV10 is usually too narrow, so it needn't be nearer the real one than the gap without."], "caution": "Some of these results are doubtful; see the notes after them.", "structure": {"cell": {"a": 4.391, "b": 8.786, "c": 6.187}, "sites": [["Cd", "1a", 0, 0, 0], ["Cd", "1b", 0, 0.5, 0.038], ["Cd", "2h", 0.5, 0.2616, 0.5377], ["Te", "1c", 0.5, 0, 0.2792], ["Se", "1d", 0.5, 0.5, 0.278], ["Se", "2g", 0, 0.2585, 0.7789]], "relaxed_in": "r²SCAN+rVV10", "starting_structure": "a calculated one from the Materials Project"}, "values": {"conductivity_W_per_m_K": null}, "ground_state": {"method": "r²SCAN+rVV10", "program": "dft", "energy_above_hull_meV_per_atom": 8, "magnetic_order": "none"}, "notes_on_the_results": {"notes": ["The conductivity isn't settled, since in displacements as large as thermal motion's at 600 K the cubic forces are 34.3% of the harmonic ones, and we trust force constants of the lattice at rest only up to 30%. Its phonons' widths are on average 7.6% of their frequencies. The fitted force constants give no imaginary phonon.", "The solution itself came to 1.52 W/(m K), as a mean over directions. That and the figures below may be far off, and count as no values. In our tests, crystals that were too anharmonic mostly came out at 0.4 to 0.9 times their measured conductivities, but CuI at 4 times. The force constants were fitted to the forces in 178 randomly displaced supercells, with Born charges found by perturbation theory with r²SCAN.", "By direction, the solution came to 1.54 W/(m K) along a, 1.45 along b and 1.57 along c.", "The heat capacity is 1.38 MJ/(m³ K). In displacements as large as classical thermal motion's, the cubic forces are 34% of the harmonic ones. The strongest bonds set that figure, which says little of a loosely held atom. Over all the modes, most of which carry little heat, the phonons' widths are on average 7.6% of their frequencies, and would be 4.5% without four-phonon scattering. Four-phonon collisions make 43% of the scattering of those that carry the heat.", "Half of the heat is carried by phonons below 24 cm⁻¹, and nine tenths below 74, in a spectrum that reaches 201. Half is carried by free paths of over 32 nm, in modes that hold 0.73% of the heat capacity. Half is carried by phonons that are faster than 1.7 km/s, and half by those that live longer than 21 ps. These medians follow whichever modes still carry the heat, so more scattering can raise them.", "By frequency, in steps of 10 cm⁻¹ from zero, the shares of the heat are 9, 32, 24, 11, 6, 5, 3, 2, 2 and 3%, with 4% above 100. By branch, counted from the lowest at each wavevector, the first 6 carry 24, 30, 17, 3, 2 and 3%, and the other 18 together 21%.", "These are the 8 modes with the largest shares of the heat on this mesh of 1,155 wavevectors, each with its number of equivalent wavevectors, its frequency, speed and lifetime, and their joint share: branch 3 at q = (1/15, 0, 0), ×2, 18 cm⁻¹, 3.5 km/s, 68 ps, 3.3%; branch 3 at q = (0, 1/7, 0), ×2, 19 cm⁻¹, 3.4 km/s, 52 ps, 2.7%; branch 2 at q = (0, 0, 1/11), ×2, 9 cm⁻¹, 1.8 km/s, 210 ps, 2.6%; branch 1 at q = (0, 0, 1/11), ×2, 9 cm⁻¹, 1.8 km/s, 210 ps, 2.6%; branch 3 at q = (0, 0, 1/11), ×2, 16 cm⁻¹, 3.2 km/s, 55 ps, 2.2%; branch 2 at q = (0, 1/7, 0), ×2, 12 cm⁻¹, 2.1 km/s, 120 ps, 2.2%; branch 3 at q = (1/15, 1/7, 0), ×4, 25 cm⁻¹, 3.2 km/s, 29 ps, 2.1%; branch 2 at q = (1/15, 1/7, 1/11), ×8, 18 cm⁻¹, 2.0 km/s, 44 ps, 2.1%. The modes nearest Γ also stand for the longer waves that the mesh misses, so their shares, and those of the lowest frequencies, depend on the mesh. The four-phonon rates are sampled at random, so the lifetime and share of a mode that is scattered mostly that way can be far off.", "It would be 96% higher without four-phonon scattering, the same with one isotope of each element, and the same by relaxation times, which treat every collision as resisting the flow. The rise without four-phonon scattering is more than those collisions' share suggests, partly since it rests on modes with little other scattering, which are sampled coarsely. Tunnelling between modes gives 10% of it, or 0.15 W/(m K), which is left out of the shares of the heat above. Tunnelling isn't calculated again for any figure in grains, with one isotope or without four-phonon scattering. Our own correction for the longest sound waves, which phono3py's mesh samples poorly, gives 12% of the conductivity. In grains of 100 nm, whose walls scatter every phonon, it is 1.06 W/(m K), or 70% as much.", "At 600 K its phonons are strongly damped. Heat then also shifts their frequencies, which is left out, and can change the value by a third or more.", "A separate calculation of its harmonic spectrum, by frozen waves, found no imaginary mode at its own wavevectors."]}, "run_times": {"this_property": ["Drawing of randomly displaced supercells: 1 s on 4 vCPUs (Intel Xeon).", "r²SCAN+rVV10 single point, 176 runs: from 9 s (24 atoms, 12 k-points) to 35 s (40 atoms, 2×2×2 k-mesh) on 16 vCPUs, summing to 43 min.", "r²SCAN+rVV10 single point, 6 runs (24 atoms, 8 k-points): 21 to 23 s each on 4 vCPUs (AMD EPYC), summing to 2.2 min.", "r²SCAN DFPT permittivity and Born charges with their ground state (8 atoms, 96 k-points, 350-point k-mesh for the density and further k-points of its own for the field's response): 79 s on 16 vCPUs (AMD EPYC).", "phono3py and FourPhonon, phonon Boltzmann transport with three-phonon scattering and randomly sampled four-phonon processes, after a fit of force constants to given forces (8 atoms, 1,155 three-phonon q-points): 3.0 min on 16 vCPUs (AMD EPYC).", "Together these used 13 vCPU-hours."]}}